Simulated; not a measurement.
{"formula": "K2Ca(SO4)2·H2O", "space_group": "P2_1/m", "property": "electric field gradients and quadrupole couplings", "method": {"name": "r²SCAN", "program": "dft", "known_error": "In our tests on 74 crystals, 83 quadrupole couplings of various elements lay typically 10% from the measured ones, and within 25% four times in five, though small ones can be far off."}, "notes": ["The gradients are for atoms at rest. Vzz is the tensor's principal value of largest size. A coupling is the size of eQVzz/h, for the isotope's tabulated quadrupole moment Q (Stone, IAEA, INDC(NDS)-0833, 2021). A site's number counts its element's sites in the structure's order.", "Our tests had no ²H. Where water or a CH₃, NH₃ or NH₄ group turns, a measured coupling is an average, and can be far smaller.", "The remaining notes are on the crystal's structure and ground state.", "The gap in r²SCAN is typically 20 to 30% too narrow, by our tests."], "caution": "Some of these results are doubtful; see the notes after them.", "values": {"sites": {"K": {"Vzz_1e21_V_per_m2": -0.93, "asymmetry": 0.26, "Vzz_axis": "at 27° to its shortest bond (to O)", "isotope": "39K", "quadrupole_coupling_size_MHz": 1.35, "highest_NQR_line_MHz": 0.684}, "Ca": {"Vzz_1e21_V_per_m2": 1.5, "asymmetry": 0.77, "isotope": "43Ca", "quadrupole_coupling_size_MHz": 1.48, "highest_NQR_line_MHz": 0.297}, "H": {"Vzz_1e21_V_per_m2": 3.45, "asymmetry": 0.11, "isotope": "2H", "quadrupole_coupling_size_MHz": 0.238, "highest_NQR_line_MHz": 0.185}, "S1": {"Vzz_1e21_V_per_m2": -0.75, "asymmetry": 0.83, "isotope": "33S", "quadrupole_coupling_size_MHz": 1.26, "highest_NQR_line_MHz": 0.697}, "S2": {"Vzz_1e21_V_per_m2": -0.8, "asymmetry": 0.15, "isotope": "33S", "quadrupole_coupling_size_MHz": 1.35, "highest_NQR_line_MHz": 0.678}, "O1": {"Vzz_1e21_V_per_m2": 12.9, "asymmetry": 0.04, "isotope": "17O", "quadrupole_coupling_size_MHz": 8.01, "highest_NQR_line_MHz": 2.4}, "O2": {"Vzz_1e21_V_per_m2": 13.0, "asymmetry": 0.01, "isotope": "17O", "quadrupole_coupling_size_MHz": 8.07, "highest_NQR_line_MHz": 2.42}, "O3": {"Vzz_1e21_V_per_m2": 13.0, "asymmetry": 0.05, "isotope": "17O", "quadrupole_coupling_size_MHz": 8.06, "highest_NQR_line_MHz": 2.42}, "O4": {"Vzz_1e21_V_per_m2": -12.8, "asymmetry": 0.86, "isotope": "17O", "quadrupole_coupling_size_MHz": 7.9, "highest_NQR_line_MHz": 2.14}, "O5": {"Vzz_1e21_V_per_m2": 13.0, "asymmetry": 0.04, "isotope": "17O", "quadrupole_coupling_size_MHz": 8.06, "highest_NQR_line_MHz": 2.42}, "O6": {"Vzz_1e21_V_per_m2": 13.3, "asymmetry": 0.09, "isotope": "17O", "quadrupole_coupling_size_MHz": 8.21, "highest_NQR_line_MHz": 2.46}, "O7": {"Vzz_1e21_V_per_m2": 13.4, "asymmetry": 0.08, "isotope": "17O", "quadrupole_coupling_size_MHz": 8.26, "highest_NQR_line_MHz": 2.48}}}, "structure": {"cell": {"a": 6.23, "b": 7.119, "c": 9.741, "beta": 103.94}, "sites": [["K", "4f", 0.1954, 0.0078, 0.3359], ["Ca", "2e", 0.3333, 0.25, 0.9673], ["H", "4f", 0.4038, 0.6397, 0.7518], ["S", "2e", 0.2665, 0.25, 0.6381], ["S", "2e", 0.8393, 0.25, 0.9886], ["O", "2e", 0.0182, 0.25, 0.1183], ["O", "2e", 0.0525, 0.25, 0.5314], ["O", "2e", 0.4499, 0.25, 0.5657], ["O", "2e", 0.5009, 0.25, 0.2231], ["O", "2e", 0.9427, 0.25, 0.8664], ["O", "4f", 0.2804, 0.0828, 0.7317], ["O", "4f", 0.3063, 0.5832, 0.0199]], "relaxed_in": "r²SCAN", "starting_structure": "a measured one from the Crystallography Open Database"}, "ground_state": {"method": "r²SCAN", "program": "dft", "energy_above_hull_meV_per_atom": 0, "magnetic_order": "none"}, "notes_on_the_results": {"notes": ["Where the asymmetry is near 1, Vzz's sign and axis say little."]}, "run_times": {"this_property": ["r²SCAN single point with electric field gradients (32 atoms, 90 k-points): 12 s on 16 vCPUs (AMD EPYC)."]}}